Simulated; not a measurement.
{"formula": "BaGa2As2", "space_group": "P2_1/c", "property": "large polarons", "method": {"name": "r²SCAN+rVV10, by Fröhlich's model and Feynman's solution of it, from the band masses, the Born charges and the vibrations at Γ, with the response to a field in r²SCAN", "program": "dft", "known_error": "In our tests on six simple semiconductors and halides, the electrons' coupling lay within 20% of the value that follows from measurements in five (listed by Devreese, arXiv:cond-mat/0004497) and was half of it in CuCl (whose measured phonon we took from memory), and holes, edges of d or f bands and compounds of Pb, Bi or Po weren't tested."}, "notes": ["Spin–orbit coupling is left out. Where an edge is made of the levels of As, other than s levels, it can change that carrier's mass severalfold, and the other values change with the mass.", "Masses are in electron masses, at the polar phonons' energy from each band edge, and α is the Fröhlich coupling. The model leaves out short-range forces, which can trap a carrier whatever its α.", "Here k is in the reciprocal vectors of the cell that is given.", "The remaining notes are on the crystal's structure and ground state.", "The gap in r²SCAN+rVV10 is typically 20 to 30% too narrow, by our tests."], "caution": "Some of these results are doubtful; see the notes after them.", "structure": {"cell": {"a": 7.475, "b": 9.888, "c": 7.627, "beta": 115.39}, "sites": [["Ba", "4e", 0.0867, 0.1009, 0.2808], ["Ga", "4e", 0.4378, 0.0137, 0.7593], ["Ga", "4e", 0.4446, 0.7101, 0.8691], ["As", "4e", 0.2351, 0.6805, 0.0488], ["As", "4e", 0.2881, 0.1106, 0.9695]], "relaxed_in": "r²SCAN+rVV10", "starting_structure": "a measured one from the Crystallography Open Database"}, "values": {"electron_frohlich_coupling": null, "electron_polaron_binding_meV": null, "electron_polaron_mass_m_e": null, "hole_frohlich_coupling": 0.702, "hole_polaron_binding_meV": 14, "hole_polaron_mass_m_e": 0.56, "mean_longitudinal_polar_phonon_meV": 20}, "ground_state": {"method": "r²SCAN+rVV10", "program": "dft", "energy_above_hull_meV_per_atom": 0, "magnetic_order": "none"}, "notes_on_the_results": {"notes": ["ε∞ is 11.51 and ε₀ is 19.4, and 1/ε∞ − 1/ε₀, as a mean over directions, is 0.0357. The longitudinal polar modes that screen most lie between 12 and 29 meV.", "Electrons, at a point near k = (0.28, 0.46, −0.48): the conductivity mass is 0.56, and α uses ⟨√m⟩² = 0.64. Summed over the polar modes, α is 0.76, and with a mean phonon of 20 meV the length √(ħ/2mω) is 17.2 Å. The polaron is bound by 15.6 meV, and its mass is 0.65. With the band's anisotropy, the coupling is taken to add to the polaron's mass as α = 0.86 would in a round band. By direction and band, the masses run from about 0.36 to 1.3 or more, so one mass stands for them only roughly. None of these numbers for the electrons counts as a value, since in r²SCAN+rVV10 another valley at a point near k = (0.29, 0, −0.31), or a flat stretch of the band, lies within 0.05 eV of their edge, and the model leaves that out.", "Holes, at a point near k = (0.14, 0.28, −0.21): the conductivity mass is 0.49, and α uses ⟨√m⟩² = 0.54. Summed over the polar modes, α is 0.70, and with a mean phonon of 20 meV the length √(ħ/2mω) is 18.7 Å. The polaron is bound by 14.4 meV, and its mass is 0.56. By direction and band, the masses run from about 0.28 to 1.0 or more, so one mass stands for them only roughly.", "With so narrow a calculated gap, ε∞ and a light band's mass can be far off, and the polarons' values with them.", "The remaining notes are on the crystal's structure and ground state.", "Learned potentials relaxed some other structures of this formula and put them higher, and DFT didn't calculate them, so one may still be lower."]}, "run_times": {"this_property": ["r²SCAN+rVV10 finite-difference Γ-point phonons with their ground state (20 atoms, 45 k-points): 4.7 min on 16 vCPUs (AMD EPYC).", "r²SCAN DFPT permittivity and Born charges with their ground state (20 atoms, 45 k-points, 144-point k-mesh for the density and further k-points of its own for the field's response): 4.7 min on 16 vCPUs (AMD EPYC).", "r²SCAN+rVV10 single point with band energies, 4 runs (20 atoms, 3×3×3 k-mesh): from 10 s (bands at 20 k-points) to 75 s (bands at 393 k-points) on 16 vCPUs (AMD EPYC), summing to 2.5 min.", "r²SCAN+rVV10 single point with band energies, 2 runs (20 atoms, 3×3×3 k-mesh, bands at 1 k-point): 15 to 17 s each on 4 vCPUs (AMD EPYC).", "Together these used 3.2 vCPU-hours."]}}